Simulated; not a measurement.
{"formula": "CsVMo2O8", "space_group": "P-3m1", "property": "a calculation that gave no result", "of": {"calculation": "the vibrations' shifts with pressure"}, "method": {"name": "the vibrations' shifts with pressure, for the crystal as relaxed in r²SCAN+U (U = 1 eV on V and 2.7 eV on Mo)", "program": "dft"}, "notes": ["The remaining notes are on the crystal's structure and ground state.", "In our tests on oxides, the gap in r²SCAN with a U missed measured ones by 0.5 eV on average, and was about as often too wide as too narrow.", "r²SCAN+U can choose the wrong magnetic order, or give one to a crystal that really has none."], "structure": {"cell": {"a": 5.716, "c": 8.041}, "sites": [["Cs", "1a", 0, 0, 0], ["V", "1b", 0, 0, 0.5], ["Mo", "2d", "1/3", "2/3", 0.2863], ["O", "2d", "1/3", "2/3", 0.072], ["O", "6i", 0.1625, 0.8375, 0.3554]], "relaxed_in": "r²SCAN+U (U = 1 eV on V and 2.7 eV on Mo)", "starting_structure": "a measured one from the Crystallography Open Database"}, "ground_state": {"method": "r²SCAN+U", "program": "dft", "energy_above_hull_meV_per_atom": 0, "magnetic_order": "antiferromagnetic"}, "notes_on_the_results": {"notes": ["It stopped with an error."]}, "run_times": {"this_calculation": ["r²SCAN+U relaxation in a fixed cell, 7 runs (24 atoms, 96 k-points, spin-polarised): from 42 s (3 steps) to 2.0 min (7 steps) on 16 vCPUs (AMD EPYC), summing to 8.8 min.", "r²SCAN+U finite-difference Γ-point phonons with their ground state (24 atoms, 48 k-points, spin-polarised): 48 min on 16 vCPUs (AMD EPYC).", "The DFT code, check of an input that wasn't run, unfinished: 1 s on 16 vCPUs (Intel Xeon).", "Together these used 15 vCPU-hours."]}}